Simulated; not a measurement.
{"fragment": "H2", "formula": "H2", "face": "Ti₅Si₃(0001)", "about": "Part of a network of reactions for the thermal atomic layer deposition of Ti5Si3 on itself. The slab was cut from the crystal at rev-vdW-DF2's lattice (a = 7.444, c = 5.105 Å), and is 7.7 Å thick, with its lowest 53% of atoms held and Si and Ti outermost. In rev-vdW-DF2 it had the lowest surface energy of 13 endings of 3 low-index faces that aren't polar, each in its smallest cell, at chemical potentials midway between those of the film's equilibria with its two neighbouring solids. It's a magnet in rev-vdW-DF2, with up to 0.3 μB on an atom, and the learned potentials that proposed its structures take no spin. In rev-vdW-DF2's tests of this slab with Cl, CO and an adatom, a finer k-mesh than the energies' moved an energy of adsorption by up to 0.005 eV (0.2%), and more held layers by 0.08 eV (3.8%), where the percentages are of those energies' mean size. The moments lie in the slab's held underside, and the calculated crystal has none. They vary by a few μB a cell with the method and the k-mesh, at little cost in energy. r²SCAN+rVV10 would make the clean slab a stronger magnet, and 10 meV an atom lower than without spin, but that state isn't used.", "method": "Plane-wave PAW DFT. rev-vdW-DF2 made the structures and vibrations, from starts that learned potentials proposed, and r²SCAN+rVV10, optB88-vdW and RPBE are single points on those structures. optB88-vdW is close kin to rev-vdW-DF2, so their agreement shows little, and RPBE has no dispersion, so it binds large fragments too weakly. A star marks what is adsorbed. Each fragment is alone in its cell on a clean face, where a film that grows is crowded and rough. Energies are electronic, with no zero-point energy unless they say so. The slab is Ti54Si36, with its lowest 48 atoms held, in a cell of 1.44 nm² by 22.5 Å, with a dipole correction. Its k-mesh is 2×2 shifted for structures and 3×3 shifted for energies, which are extrapolated from a Gaussian smearing of 0.2 eV. Each energy had a search for lower electronic states. rev-vdW-DF2's also tested for a magnet, and the other methods have spin only where it found one. Free molecules and solids were relaxed in rev-vdW-DF2 too, in cells and meshes of their own, and each method has one cutoff for them and the slab. Atoms count as bonded within 1.22 times the sum of their covalent radii plus 0.1 Å, and hollows of different stacking aren't told apart. Wavenumbers are with the slab held still, so by the reduced mass the stretch of a bond to one of its atoms is too low, by up to about half where that atom is much the lighter.", "search": "The learned potential PET-MAD relaxed 40 starts, which were made by bringing the free molecule down onto the face, and as that could put its centre on the slab, 24 more that were docked. It then tried 16 changes to the lowest. Another learned potential relaxed 48 more starts. DFT relaxed 3 of the proposed structures.", "known_errors": ["Against 9 binding energies of H, O and small molecules on Ru, Rh and Ir, derived from measurements, the mean absolute error was 0.33 eV (29% of the mean size) in rev-vdW-DF2, 0.49 (43%) in r²SCAN+rVV10, 0.33 (29%) in optB88-vdW and 0.29 (25%) in RPBE. In rev-vdW-DF2, all of them were too strong. RPBE's error is mostly that of NH₃ and two alkanes, which it binds too weakly or not at all. In rev-vdW-DF2, 7 differences between them of over 0.2 eV (0.61 on average) were 25% off, and 100% had the right sign. So rev-vdW-DF2 missed our pass mark (0.2 eV and 25%, with differences under 50% off and 85% right in sign). Trends between faces are barely tested. No measured case had a halogen, a precursor or a large ligand, or was on Mo or a compound.", "A random 75 early fragments were searched again, about three times as hard and from another seed. In rev-vdW-DF2 that found a state over 0.1 eV lower (3% of a mean formation energy) in 6 of them, by at most 0.8 eV. The larger ones among them had had about 50 to 65 starts on PET-MAD, where later ones have 112."], "adsorption_energy_eV": {"reaction": "H2(g) → H2*", "rev-vdW-DF2": -0.38, "r²SCAN+rVV10": -0.42, "optB88-vdW": -0.36, "RPBE": -0.17, "range": "0.25 eV, 75% of their mean size (0.06 eV without RPBE)", "signs": "agree"}, "desorption": {"about": "Whole, by detailed balance with an ideal gas, assuming that every collision sticks with no barrier, on 15 sites a nm². It may react sooner. The adsorbate's atoms vibrate harmonically on a rigid slab, with imaginary modes and those under 50 cm⁻¹ raised to that, which understates the entropy of what is loosely bound.", "°C": [200, 300, 400], "rev-vdW-DF2_zero_point_change_on_adsorbing_eV": 0.11, "free_energy_of_adsorption_at_10_Pa_eV": {"rev-vdW-DF2": [0.58, 0.77, 0.95], "r²SCAN+rVV10": [0.54, 0.73, 0.91], "optB88-vdW": [0.6, 0.79, 0.98], "RPBE": [0.79, 0.97, 1.16]}, "log10_rate_constant_per_s": {"rev-vdW-DF2": [10.9, 11.4, 11.8], "r²SCAN+rVV10": [10.5, 11.1, 11.5], "optB88-vdW": [11.2, 11.7, 12.0], "RPBE": [13.1, 13.3, 13.4], "range": [2.6, 2.2, 1.9], "range_without_RPBE": [0.7, 0.6, 0.5]}}, "in_rev-vdW-DF2": {"bonded": "H to 1 Ti (×2)", "bonds_to_the_slab_Å": {"H1–Ti(s)": [2.03], "H2–Ti(s)": [2.03]}, "own_bonds_Å": {"H1–H2": 0.8}, "bader_charge_e": -0.08, "bader_charges_e": {"H1": -0.04, "H2": -0.04}, "work_function_eV": {"clean": 4.54, "with_it": 4.44}, "d_band_centre_of_the_bonded_atoms_when_clean_eV": 0.95, "moment_of_the_cell_μB": {"clean": 2.07, "with_it": 1.77}, "largest_move_of_a_slab_atom_Å": 0.06, "wavenumbers_cm-1": "139 265 339 686 1190 3541", "structure_Å": "H1 0.00 0.00 1.84; H2 -0.40 0.69 1.84; Ti(s) -0.26 0.31 -0.14"}, "doubts": ["Some of these results are doubtful; see the notes after them."], "notes_on_the_results": {"doubts": ["It has no spin in r²SCAN+rVV10, which would make the slab a stronger magnet. Its energy includes rev-vdW-DF2's change with spin less the clean slab's, of -0.01 eV.", "It had the program's warning on its electronic state: unconfirmed state."]}, "run_times": ["a search for a fragment's poses with the learned potential PET-MAD (92 atoms): 382 s on 16 vCPUs (Intel Xeon).", "relaxations with a learned potential, and not DFT (92 atoms): 5 s on one shared H100.", "rev-vdW-DF2 relaxation of a slab, 4 runs (90 to 92 atoms): 360 to 689 s each on 16 vCPUs (AMD EPYC).", "rev-vdW-DF2 single point on a slab, with a search for lower electronic states, 5 runs (90 to 92 atoms): 74 to 10,238 s each on 16 vCPUs (AMD EPYC, Intel Xeon).", "r²SCAN+rVV10 single point on a slab, with a search for lower electronic states, 2 runs (90 to 92 atoms): 187 to 195 s each on 16 vCPUs (AMD EPYC).", "optB88-vdW single point on a slab, with a search for lower electronic states, 2 runs (90 to 92 atoms): 1,603 to 1,812 s each on 16 vCPUs (Intel Xeon).", "RPBE single point on a slab, with a search for lower electronic states, 2 runs (90 to 92 atoms): 799 to 1,345 s each on 16 vCPUs (AMD EPYC).", "rev-vdW-DF2 force constants of an adsorbate by finite differences in the DFT code (92 atoms): 515 s on 16 vCPUs (AMD EPYC)."]}